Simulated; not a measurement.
{"material": "amorphous Si₇₈Zr₂₂ oxynitride with 76% N", "nominal_atomic_percent": {"N": 44.97, "O": 14.2, "Si": 31.85, "Zr": 8.98}, "how_its_cells_were_made": "The learned potential PET-MAD-S 1.6 cooled 6 melts of about 98 atoms (starting temperature 3900 to 4100 K) at 86 to 90 K/ps, with its pressure corrected to DFT's, to 45% of their starting temperature, and then to 300 K in a few ps. VASP, in r²SCAN+rVV10 without spin, then relaxed each glass's atoms and volume at 0 K. Springs kept the hot anions from pairing. So fast a quench leaves more disorder than a real glass has, and the composition may really crystallise or unmix.", "cell": "Number 6 of 6. One cell's values scatter about the glass's.", "atoms_in_the_cell": {"N": 44, "O": 14, "Si": 31, "Zr": 9}, "structure": {"method": "A learned potential's quench, last relaxed in r²SCAN+rVV10 by our DFT code.", "cubic_cell_side_angstrom": 10.448, "positions_angstrom": {"N": [[5.49, 9.38, 6.54], [6.68, 1.25, 5.79], [1.51, 5.69, 3.15], [0.92, 3.08, 9.39], [9.34, 1.12, 5.97], [7.45, 9.47, 4.07], [2.8, 6.05, 0.7], [8.16, 2.29, 8.23], [1.09, 0.93, 0.97], [0.44, 9.51, 7.51], [5.41, 1.25, 8.15], [2.44, 5.05, 7.77], [9.66, 4.57, 4.3], [6.47, 7.08, 9.77], [8.04, 4.85, 9.1], [5.95, 5.18, 4.59], [2.54, 1.46, 3.36], [1.88, 3.57, 5.06], [4.88, 10.14, 3.78], [6.57, 6.19, 7.23], [6.7, 6.22, 2.05], [4.15, 4.93, 2.78], [10.09, 4.54, 7.38], [9.32, 9.58, 2.04], [10.04, 9.3, 10.08], [7.88, 4.12, 6.16], [8.15, 9.9, 7.9], [0.44, 5.63, 9.83], [2.95, 10.36, 8.16], [1.78, 3.54, 1.56], [0.85, 6.27, 5.58], [4.0, 1.86, 5.37], [3.69, 2.86, 9.23], [8.76, 6.93, 0.67], [6.22, 2.7, 0.4], [5.09, 3.77, 6.83], [4.87, 5.27, 9.15], [4.37, 0.72, 0.27], [5.15, 9.04, 9.17], [2.22, 7.93, 9.4], [9.12, 7.35, 8.32], [9.49, 4.07, 1.01], [7.57, 3.45, 2.86], [6.72, 9.09, 1.15]], "O": [[2.59, 8.68, 3.4], [2.57, 7.87, 6.87], [4.2, 8.67, 1.32], [8.19, 7.8, 5.91], [4.96, 7.49, 3.57], [9.28, 7.25, 3.66], [5.07, 2.36, 2.99], [1.52, 0.71, 5.74], [3.5, 5.89, 5.5], [7.16, 0.99, 2.4], [0.73, 7.63, 1.37], [10.25, 9.21, 4.89], [8.86, 1.16, 0.34], [10.39, 2.04, 3.25]], "Si": [[6.11, 10.1, 5.09], [2.65, 5.01, 2.03], [0.89, 4.82, 4.51], [6.48, 5.66, 8.85], [9.72, 8.3, 0.96], [5.18, 9.67, 0.35], [4.66, 10.13, 7.93], [9.54, 9.03, 8.45], [9.17, 6.18, 9.54], [10.03, 0.19, 0.75], [5.07, 1.97, 9.78], [7.06, 7.37, 0.87], [3.94, 4.21, 8.24], [8.73, 8.53, 4.59], [4.17, 1.22, 3.71], [8.6, 3.79, 7.67], [8.05, 0.98, 7.1], [2.34, 6.3, 6.5], [1.3, 2.0, 2.31], [7.62, 9.91, 2.38], [0.96, 4.48, 8.42], [4.16, 8.75, 3.02], [5.31, 2.02, 6.6], [0.58, 3.95, 0.38], [0.12, 10.43, 6.07], [2.02, 8.94, 8.01], [5.46, 5.98, 3.19], [1.51, 6.89, 0.04], [6.35, 4.9, 6.16], [6.44, 2.44, 2.11], [2.24, 1.93, 5.02]], "Zr": [[8.19, 2.89, 10.29], [8.8, 2.65, 4.41], [6.83, 8.24, 7.78], [2.36, 1.33, 9.7], [8.6, 5.2, 2.48], [9.19, 5.96, 6.07], [1.01, 7.59, 3.67], [4.05, 4.15, 4.71], [4.17, 7.06, 9.95]]}}, "density": {"method": "The volume that VASP's r²SCAN+rVV10 gave after the learned potential's quench.", "known_error": "It was 4% from the measured density (root mean square) in 45 oxide glasses and dense films.", "g_per_cm3": 3.69}, "thermal_conductivity": {"method": "Calculated by the harmonic theory of Allen and Feldman, in r²SCAN+rVV10 without spin, by our plane-wave PAW DFT code. That relaxed the cell's atoms again at its volume, to 0.003 eV/Å, and found its force constants by perturbation theory, at 500 eV and Γ. They were interpolated to 4×4×4 wavevectors, with the long-ranged forces of the Born charges. A mode's diffusivity sums its couplings to the others by the heat flux, and we gave that sum's delta function a Gaussian's standard deviation of 1.7 meV, which is four spacings of the lower half of the modes. The modes have Bose–Einstein statistics, and the structure is frozen at every temperature. Anharmonicity, the long free paths of sound waves, any electrons' heat and a film's interfaces are left out.", "known_error": "It usually reads low, and it failed its check on films. For about 55 bulk oxide glasses at room temperature, it gave a median 0.8 of the measured value, and 0.65 to 1.1 for eight in ten. About a quarter of those were measured as diffusivities, which we multiplied by our own heat capacities. For 19 oxide and nitride films the median was 0.8 too, but that range was 0.5 to 1.6, and it predicted the changes between one laboratory's films no better than assuming none. In–Zn and In–Ga–Zn oxides read 0.45 to 0.75, and no oxide of Hf or Zr could be checked. Other temperatures are nearly unchecked, and the cold values can be much lower still, as Si₃N₄'s was at 100 K.", "cautions": ["Some of these results are doubtful; see the notes after them."], "at_300_k_w_per_m_k": 1.01, "along_x_y_and_z_at_300_k_w_per_m_k": [1.03, 1.01, 0.976], "by_temperature_w_per_m_k": {"100 K": 0.395, "150 K": 0.609, "200 K": 0.778, "250 K": 0.907, "300 K": 1.01, "400 K": 1.14, "500 K": 1.22, "600 K": 1.27}, "notes_on_the_results": {"cautions": ["In this cell, halving or doubling the Gaussian changes the value at 100 K by 13%."]}}, "dielectric_response": {"method": "Perturbation theory in r²SCAN+rVV10 by our DFT code, on a shifted 2×2×2 mesh, with the ions' part from the harmonic modes at Γ. One soft mode can dominate that part in a cell.", "known_error": "These weren't themselves checked against measurements. In 356 oxide cells both constants were a median 2% above those of a method in VASP, whose static constant erred by about 25% against measured oxides. That one was 1.6 to 1.8 times too high for five of nine films with much La or Zr, and only 0.4 to 0.6 of the four highest measured constants, those of Nb₂O₅, SrTa₂O₆, LaLuO₃ and a bismuth borate.", "electronic_dielectric_constant": 4.53, "static_dielectric_constant": 11.7, "mean_born_charges_e": {"N": -2.62, "O": -2.2, "Si": 3.38, "Zr": 4.62}}, "run_times": ["r²SCAN+rVV10 relaxation, perturbation theory with a field and Allen–Feldman sums in our DFT code (98 atoms): 364 s on 16 vCPUs (AMD EPYC)."]}